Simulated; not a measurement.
{"series": "Splitting the dimer of MF, in the gas", "what_changes": "the central atom, M", "about": "These values are gathered from the members' own records, and the series may have further members that aren't given here. A pair of members is compared in the methods that have both. The methods disagree on it if two put it in opposite orders, each by more than any stated margin, and it's otherwise too close to tell if one is within that margin. Signs are counted likewise. A percentage is null where the mean size is within the margin. Agreement between methods doesn't show that they're right.", "quantities": [{"quantity": "the reaction's enthalpy at 298 K, in kJ/mol", "methods_and_checks": ["Single points, in Gaussian bases, on PBE0-D3(BJ) structures, with shared vibrational and spin–orbit terms. CCSD(T) is in a triple-zeta basis, with MP2's correction to quadruple zeta. A member may never have been made. The check that follows covers only the members that are marked as within it. On 20 measured enthalpies of splitting dimers (halides of Li, Na, K, Al, Ga, In, Sn and Fe, and Al2Me6), ωB97M-V is off by a mean of 5 kJ/mol (3.1%), and passes the marks that were set beforehand."], "members": [{"member": "LiF", "note": "It's within the check. The dimer is bridged by 2 F.", "ωB97M-V": 250.4, "PBE0-D3(BJ)": 252.4, "r²SCAN-D4": 254.1, "ωB97M(2)": 250.6, "CCSD(T)": 253.5}, {"member": "CuF", "note": "The dimer is bridged by 1 F. ωB97M-V's reaction energy is 29 kJ/mol below CCSD(T)'s 199 (both electronic), so the main value is unsure. CCSD(T) is unsure for CuF, whose T1 diagnostic is 0.040.", "ωB97M-V": 167.5, "PBE0-D3(BJ)": 176.1, "r²SCAN-D4": 210.4, "ωB97M(2)": 187.3, "CCSD(T)": 196.2}, {"member": "GaF", "note": "It's within the check. The dimer is bridged by 2 F.", "ωB97M-V": 90.1, "PBE0-D3(BJ)": 86.4, "r²SCAN-D4": 95.1, "ωB97M(2)": 85.8, "CCSD(T)": 85.9}, {"member": "InF", "note": "It's within the check. The dimer is bridged by 2 F.", "ωB97M-V": 136.4, "PBE0-D3(BJ)": 128.9, "r²SCAN-D4": 141.0, "ωB97M(2)": 134.2, "CCSD(T)": 134.5}], "agreement": {"margin": 4.0, "all methods": {"on_each_member's_sign": {"agree": 4, "disagree": 0}, "on_each_pair's_order": {"agree": 6, "disagree": 0}}, "PBE0-D3(BJ) against ωB97M-V": {"on_each_member's_sign": {"agree": 4, "disagree": 0}, "on_each_pair's_order": {"agree": 6, "disagree": 0}, "mean_difference": -0.15, "mean_absolute_difference_as_percent_of_the_mean_size": 3.4, "mean_absolute_difference_in_changes_between_members_as_percent_of_their_mean_size": 10.5}, "r²SCAN-D4 against ωB97M-V": {"on_each_member's_sign": {"agree": 4, "disagree": 0}, "on_each_pair's_order": {"agree": 6, "disagree": 0}, "mean_difference": 14.0, "mean_absolute_difference_as_percent_of_the_mean_size": 8.7, "mean_absolute_difference_in_changes_between_members_as_percent_of_their_mean_size": 23.0}, "ωB97M(2) against ωB97M-V": {"on_each_member's_sign": {"agree": 4, "disagree": 0}, "on_each_pair's_order": {"agree": 6, "disagree": 0}, "mean_difference": 3.37, "mean_absolute_difference_as_percent_of_the_mean_size": 4.1, "mean_absolute_difference_in_changes_between_members_as_percent_of_their_mean_size": 14.6}, "CCSD(T) against ωB97M-V": {"on_each_member's_sign": {"agree": 4, "disagree": 0}, "on_each_pair's_order": {"agree": 6, "disagree": 0}, "mean_difference": 6.42, "mean_absolute_difference_as_percent_of_the_mean_size": 5.9, "mean_absolute_difference_in_changes_between_members_as_percent_of_their_mean_size": 20.3}}}]}